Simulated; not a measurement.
{"formula": "CoAlAm3S7", "space_group": "P6_3", "property": "band gap", "method": {"name": "HSE06, without phonons or spin–orbit coupling", "program": "our DFT code", "known_error": "We have no test on such magnets, and in our tests on four magnetic dioxides of actinides HSE06 missed the measured gap by 0.3 eV on average."}, "notes": ["The least direct gap is taken within one spin.", "With americium this gap may depend on the code: in our one test, of its diiodide, VASP's was 0.4 eV narrower than our DFT code's.", "HSE06 can open a false gap in a magnetic chalcogenide, pnictide or intermetallic compound of V, Cr, Fe, Co or Ni that is really a metal, or make a real gap far too wide: in one of our tests three times the measured one.", "HSE06 with spin–orbit coupling isn't set up here for magnets.", "Spin–orbit coupling, which is left out, splits a partly filled f shell, and may change this gap markedly.", "The remaining notes are on the crystal's structure and ground state.", "Nearly all the compounds of Am from which the hull is built are copies of like elements' compounds, so a missing competing phase is likelier than usual.", "A partly filled 5f shell has several states in r²SCAN, and a calculation can end in one that is up to 0.1 eV per atom above the lowest, with another gap and another ranking of the magnetic orders. In our tests against measurement, r²SCAN bound trivalent americium too weakly, by about 0.8 eV for each Am atom, and tetravalent by 0.4. So it can make americium divalent where it really isn't.", "The ground state's moments on americium are the spins alone, without the orbital moments that spin–orbit coupling brings. In trivalent americium, the usual kind, the orbital moment cancels the spin, so americium may really have no moment.", "r²SCAN puts the filled 5f levels of americium too high and the empty ones too low, which can close a gap, and then makes its magnetic order unreliable.", "Without a U, r²SCAN can turn an insulating sulfide or selenide with moments into a metal, as r²SCAN did GaV₄S₈ in our tests, though most such metals had no gap in HSE06 either.", "r²SCAN can give a metal moments that are too large, or that the real one lacks, and can choose the wrong order."], "caution": "Some of these results are doubtful; see the notes after them.", "values": {"band_gap_eV": 0.57, "gap_type": "indirect, but nearly direct", "valence_top_at": "H", "conduction_bottom_at": "A", "least_direct_gap_eV": 0.59, "least_direct_gap_at": "A", "band_gap_with_spin_orbit_eV": null}, "structure": {"cell": {"a": 9.771, "c": 6.213}, "sites": [["Co", "2a", 0, 0, 0], ["Al", "2b", "1/3", "2/3", 0.0806], ["Am", "6c", 0.1498, 0.379, 0.6534], ["S", "2b", "1/3", "2/3", 0.4386], ["S", "6c", 0.0878, 0.2081, 0.2581], ["S", "6c", 0.0928, 0.5725, 0.9375]], "relaxed_in": "r²SCAN", "starting_structure": "a guess, made by putting other elements into another crystal's structure, with its cell estimated from like compounds, by learned potentials and a fit to DFT's volumes"}, "ground_state": {"method": "r²SCAN", "program": "our DFT code", "energy_above_hull_meV_per_atom": 28, "band_gap_eV": 0.0, "band_gap_with_spin_orbit_eV": 0.0, "magnetic_order": "ferromagnetic"}, "notes_on_the_results": {"notes": ["Both edges belong to the majority spin.", "HSE06's state is the lower of two that were found with the d or f orbitals filled differently, by 9 meV per atom.", "The structure was relaxed as a metal's, since r²SCAN leaves it no gap.", "The remaining notes are on the crystal's structure and ground state.", "The Co ions lie on a symmetry axis and, by a rough count from the net moment, may have their d level partly filled, and no run started from a Jahn–Teller distortion that alternates from ion to ion. So r²SCAN could have missed a gap that needs such a distortion, or an order of the orbitals or charges.", "Spin–orbit coupling takes the ground state's density of states at the Fermi level from 0.62 to 0.87 per eV per atom. So large a change may come from a sharp peak, and is then unreliable."]}, "run_times": {"this_property": ["Our DFT code, HSE06 single point with band energies, 3 runs (24 atoms, 45 k-points, spin-polarised): from 31 min to 2.8 h (both of those: bands at 9 k-points) on 32 vCPUs, summing to 5.3 h.", "Our DFT code, PBEsol+U single point, 6 runs (24 atoms, 12 k-points, spin-polarised): 51 s to 4.1 min each on 4 vCPUs (Intel Xeon), summing to 16 min.", "Our DFT code, PBEsol+U search for the lowest filling of the orbitals (24 atoms, 12 k-points, spin-polarised, light settings): 6.6 min on 16 vCPUs (Intel Xeon).", "Together these used 172 vCPU-hours."]}}